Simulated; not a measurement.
{"formula": "Y3BiSb2", "space_group": "P-3m1", "property": "Bader charges", "method": {"name": "r²SCAN+rVV10, with Bader's analysis of the density", "program": "our DFT code", "known_error": "In our tests on over 100 crystals, our DFT code's and VASP's mean charges of an element differed by 0.01 e in the median, and by about 0.3 e at most, in perchlorates, where our DFT code's match a calculation with all the electrons."}, "notes": ["A Bader charge is not an oxidation state: in a salt it's usually smaller, and in an alloy it also counts how the atoms share the space.", "Our own script averages the atoms' charges, and gives any maximum of the density on a bond between two like atoms of a non-metal or metalloid to those atoms.", "Electrons between the atoms, as in an electride, count as an atom's unless the density has a maximum there.", "The values leave out spin–orbit coupling."], "structure": {"cell": {"a": 4.394, "c": 10.784}, "sites": [["Y", "1a", 0, 0, 0], ["Y", "2d", "1/3", "2/3", 0.3288], ["Bi", "1b", 0, 0, 0.5], ["Sb", "2d", "1/3", "2/3", 0.835]], "relaxed_in": "r²SCAN+rVV10", "starting_structure": "a calculated one from the Open Quantum Materials Database"}, "values": {"mean_charges_e": {"Y": 1.73, "Bi": -1.67, "Sb": -1.76}, "mean_basin_volumes_Å3": {"Y": 17.0, "Bi": 43.9, "Sb": 42.7}}, "ground_state": {"method": "r²SCAN+rVV10", "program": "our DFT code", "energy_above_hull_meV_per_atom": 0, "magnetic_order": "none"}, "run_times": {"this_property": ["Our DFT code, r²SCAN+rVV10 single point with Bader charges (6 atoms, 605 k-points): 17 s on 4 vCPUs (AMD EPYC)."]}}